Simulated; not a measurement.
{"formula": "RbNaAgBi", "space_group": "P2_1/m", "property": "Bader charges", "method": {"name": "r²SCAN+rVV10, with Bader's analysis of the density", "program": "our DFT code", "known_error": "In our tests on over 100 crystals, our DFT code's and VASP's mean charges of an element differed by 0.01 e in the median, and by about 0.3 e at most, in perchlorates, where our DFT code's match a calculation with all the electrons."}, "notes": ["A Bader charge is not an oxidation state: in a salt it's usually smaller, and in an alloy it also counts how the atoms share the space.", "Our own script averages the atoms' charges, and gives any maximum of the density on a bond between two like atoms of a non-metal or metalloid to those atoms.", "The values leave out spin–orbit coupling.", "The remaining notes are on the crystal's structure and ground state.", "With spin–orbit coupling a gap in r²SCAN+rVV10 is usually too narrow, so it needn't be nearer the real one than the gap without."], "caution": "The crystal's structure or ground state is in some doubt; see the notes after the results.", "values": {"mean_charges_e": {"Rb": 0.72, "Na": 0.79, "Ag": -0.3, "Bi": -1.21}, "mean_basin_volumes_Å3": {"Rb": 30.1, "Na": 11.9, "Ag": 29.7, "Bi": 57.3}}, "structure": {"cell": {"a": 5.982, "b": 5.886, "c": 7.592, "beta": 105.35}, "sites": [["Rb", "2e", 0.4233, 0.25, 0.8205], ["Na", "2e", 0.8034, 0.25, 0.5082], ["Ag", "2a", 0, 0, 0], ["Bi", "2e", 0.2261, 0.25, 0.3055]], "relaxed_in": "r²SCAN+rVV10", "starting_structure": "a calculated one from the Open Quantum Materials Database"}, "ground_state": {"method": "r²SCAN+rVV10", "program": "our DFT code", "energy_above_hull_meV_per_atom": 13, "magnetic_order": "none"}, "notes_on_the_results": {"notes": ["The remaining notes are on the crystal's structure and ground state.", "At its size, the gap in r²SCAN+rVV10 is typically 20 to 40% too narrow, by our tests, and can be under half the real one."]}, "run_times": {"this_property": ["Our DFT code, r²SCAN+rVV10 single point with Bader charges (8 atoms, 160 k-points): 48 s on 4 vCPUs (Intel Xeon)."]}}